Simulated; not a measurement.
{"formula": "MnAsF2", "space_group": "Pm", "property": "orbital make-up of the electronic states", "method": {"name": "r²SCAN+U+rVV10 (U = 1.7 eV on Mn), with Löwdin's projections of the states", "program": "our DFT code", "known_error": "In our tests on eleven compounds of Cr to Ni, VASP's U, which acts on other orbitals than our DFT code's, gave the d states 1 to 9 points more of the valence edge, in one made the lowest empty state another band's, and moved the d states' centre up by up to 0.4 eV and the anion's p down by up to 0.6 in the five where those were compared, while another choice of orbitals often changes a share by 10 to 60% of itself."}, "notes": ["Our DFT code projects the states on free atoms' orbitals, made orthogonal by Löwdin's method, and our own script averages over energy, so counts and shares are approximate.", "The remaining notes are on the crystal's structure and ground state.", "In our tests on five chlorides and bromides, the gap in r²SCAN with a U was up to 1.5 eV too narrow. We have tested no fluoride, whose gap may be several eV too narrow.", "r²SCAN+U+rVV10 can choose the wrong magnetic order, or give one to a crystal that really has none."], "caution": "The crystal's structure or ground state is in some doubt; see the notes after the results.", "structure": {"cell": {"a": 5.704, "b": 3.378, "c": 7.803, "beta": 102.34}, "sites": [["Mn", "1a", 0, 0, 0], ["Mn", "1b", 0.4932, 0.5, 0.9677], ["As", "1a", 0.1084, 0, 0.4944], ["As", "1b", 0.381, 0.5, 0.469], ["F", "1a", 0.3758, 0, 0.0984], ["F", "1a", 0.6379, 0, 0.8559], ["F", "1b", 0.1173, 0.5, 0.8689], ["F", "1b", 0.8551, 0.5, 0.1111]], "relaxed_in": "r²SCAN+U+rVV10 (U = 1.7 eV on Mn)", "starting_structure": "a calculated one from the Alexandria database"}, "values": {"filled_shells": null, "shares_of_the_band_edges_percent": null}, "ground_state": {"method": "r²SCAN+U+rVV10", "program": "our DFT code", "energy_above_hull_meV_per_atom": 212, "magnetic_order": "antiferromagnetic"}, "notes_on_the_results": {"notes": ["A run for this analysis departs from the ground state's: the gap between the same k-points is 0.26 eV in place of 0.59. So one of the two isn't converged, or they are in different states. For that reason its figures, which follow, don't count as the crystal's values. Filled states per atom, of the shells that this analysis covers, with their centre, and in brackets their mean energies around the 10% and the 90% mark: Mn 3d, 5.1 electrons at −3.24 eV (−6.42 to −1.58); As 4s, 1.8 electrons at −9.66 eV (−13.13 to −4.06); As 4p, 3.0 electrons at −1.99 eV (−6.07 to −0.48); F 2p, 5.7 electrons at −5.68 eV (−6.88 to −3.69). Energies are from the valence-band top, and states are counted down to −12 eV, or −17 for As 4s. A shell may have gaps between its marks, and a little weight in a distant band can pull either one far out. The U lowers the filled states of the shell that it acts on and raises the empty ones, so these figures depend on its size.", "A run for this analysis departs from the ground state's: the gap between the same k-points is 0.26 eV in place of 0.59. So one of the two isn't converged, or they are in different states. For that reason its figures, which follow, don't count as the crystal's values. States within 0.3 eV of the valence-band top: 88% As 4p, 8% As 4s, 1% F 2p, 1% Mn 3d and 3% in other orbitals. The highest filled state itself is 83% As 4p, 14% As 4s and 3% in other orbitals. States within 0.3 eV of the conduction-band bottom: 95% As 4p, 2% F 2p and 1% Mn 3d. The lowest empty state itself is 94% As 4p, 2% F 2p and 1% Mn 3d. The analysis covers only Mn 3d, As 4s, As 4p and F 2p, so any other shell, such as the s of Mn, counts among the other orbitals, however large its part. The U lowers the filled states of the shell that it acts on and raises the empty ones, so these figures depend on its size.", "The remaining notes are on the crystal's structure and ground state.", "The crystal's structure is within 0.1 Å of space group P2_1/m.", "The crystal's relaxation began in space group R-3m with 4 atoms in the primitive cell, and didn't keep that symmetry.", "The pattern of the opposed spins is in doubt, since the order that was lowest in rougher runs seems to lack a change of structure by which the ground state gained."]}, "run_times": {"this_property": ["Our DFT code, r²SCAN+U+rVV10 single point with density of states, 2 runs (16 atoms, 640-point k-mesh for the density of states, spin-polarised): 2.2 min (108 k-points) and 3.2 min (288 k-points) on 16 vCPUs (AMD EPYC)."]}}